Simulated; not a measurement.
{"formula": "SrIn2As2", "space_group": "P6_3/mmc", "property": "relaxed structure and ground state", "method": {"name": "optB86b-vdW", "program": "VASP 6.6.1", "in_general": "The crystal is relaxed with density functional theory in VASP, a plane-wave PAW code, using optB86b-vdW, a nonlocal van der Waals functional, with spin. DFT starts from a learned potential's guess (PET-MAD or PET-OMat) where that lies near the starting structure, and from the starting structure too where the guess goes far. A few collinear magnetic orders are tried wherever a moment survives, and the relaxation keeps the starting symmetry unless such an order lowers it. All this is at 0 K, for perfectly ordered crystals, without zero-point energy, spin–orbit coupling or a Hubbard U. VASP gives the energies, forces and stresses, and our own optimiser moves the atoms and the cell, with the stress corrected for the finite cutoff."}, "structure": {"cell": {"a": 4.261, "c": 18.106}, "sites": [["Sr", "2a", 0, 0, 0], ["In", "4f", "1/3", "2/3", 0.1726], ["As", "4f", "1/3", "2/3", 0.6075]], "relaxed_in": "optB86b-vdW", "starting_structure": "a calculated one from the Materials Project", "before_relaxation": {"space_group": "P6_3/mmc", "cell": {"a": 4.259, "c": 18.205}, "sites": [["Sr", "2a", 0, 0, 0], ["In", "4f", "1/3", "2/3", 0.1731], ["As", "4f", "1/3", "2/3", 0.6088]]}}, "values": {"volume_Å3_per_atom": 28.47, "density_g_per_cm3": 5.45, "formation_energy_eV_per_atom": -0.638, "band_gap_eV": 0.0, "magnetic_order": "none"}, "notes_on_the_results": {"notes": ["Relaxed SrIn₂As₂: space group P6_3/mmc, 10 atoms in the primitive cell, 28.47 Å³ per atom, 5.45 g/cm³", "Neighbours: Sr has 6 As at 3.14 Å [SrAs₆ octahedron, angles 86 to 94°]. In has 3 As at 2.73 Å and 1 In at 2.80 Å [InAs₃, with angles of 103°]. As has 3 In at 2.73 Å and 3 Sr at 3.14 Å. The shortest Sr–In distance is 3.98 Å.", "Formation energy: −0.638 eV per atom, from fcc Sr (space group Fm-3m), tetragonal In (space group I4/mmm) and grey As (space group R-3m).", "Magnetism: no moments survive from a start with parallel spins.", "Band gap (optB86b-vdW): none, or under 0.05 eV, as the valence and conduction bands touch or nearly do. They are at most 0.01 eV apart, and the search goes no further. The density of states at the Fermi level, averaged over about 0.1 eV, is under 0.02 per eV per atom."]}, "run_times": {"this_calculation": ["VASP, optB86b-vdW single point, 2 runs (10 atoms): 54 s (25 k-points, spin-polarised, light settings) and 1.9 min (98 k-points) on 16 vCPUs (AMD EPYC).", "The learned potential PET-OMat, finite-difference Hessian to precondition DFT's relaxation (10 atoms): 7 s on 4 vCPUs (Intel Xeon).", "VASP, optB86b-vdW relaxation (10 atoms, 72 k-points, 4 steps): 4.1 min on 16 vCPUs (AMD EPYC).", "VASP, optB86b-vdW single point with band energies (10 atoms, 98 k-points, bands at 261 k-points): 16 min on 16 vCPUs (AMD EPYC).", "Together these used 6.2 vCPU-hours."]}}